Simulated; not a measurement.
{"material": "amorphous Ge₂Sm₂O₇ on GaN", "family": "amorphous insulators on GaN and silicon carbide", "design": {"channel": "GaN", "host": "Sm", "guest": "Ge", "share": 0.5, "nitrogen": 0}, "what": "one periodic stack of amorphous Ge₂Sm₂O₇ and GaN(0001), with two interfaces", "formula": "Ga120Sm20Ge20H18N120O79", "method": "Quenched from the melt with the learned potential PET-MAD, and partly relaxed in r²SCAN (our DFT code) with the channel's inner planes held. The barriers use this stack's line-up, HSE06 edges for the channel, and dielectric-dependent PBE0 edges for the vibrating glass. The channel is two mirrored halves, whose backs are capped with hydrogen and face each other across a gap.", "check_against_measurements": {"summary": "Barriers for holes were compared with 18 photoemission values from three groups, mostly of simple oxides on GaN. A change of insulator within one group's values was 0.63 eV off, against 1.03 eV for predicting no change, but among the metal oxides alone it was hardly better than predicting no change. Barriers for electrons failed the same check (1.6 eV off, no better than no change), and oxynitrides, the interface's own dipole and the other properties are unchecked.", "properties": {"barrier for holes": {"bar": "missed, with an error in a change of 0.63 eV, where 0.5 was allowed and predicting no change gives 1.03", "least_change_taken_as_resolved": "0.65 eV"}}, "failed": {"barrier for electrons": "an error in a change of 1.63 eV, against a bar of 0.50 and 1.60 for predicting no change"}}, "known_limit": "Against 12 measured cases on GaN and SiC, ten of this method's conduction edges were within about 0.8 eV, as often high as low. MgO's was about 3 eV too low, and that of an oxide of Al and Ti 1.5 eV too high. So a change in the barrier for electrons between insulators was no better than predicting none. Where our DFT code holds a lanthanide's 4f shell in the core, it uses pslibrary's PAW files with an added f projector. That projector was set by agreement with VASP, so a repeat in VASP isn't wholly independent.", "caveats": ["The learned potential treated Sm as Y. DFT has Sm with its 4f shell in the core, so the edges leave out any 4f levels.", "By our own rule, a cell is partly crystallised if its cations' strongest Bragg peak is over half a perfect crystal's. Glassy ones have 0.15 to 0.4 of it, and some lie between.", "The hybrid's gaps of these glasses can miss those of real films by about 2 eV either way. Silica's is 9.9 eV against a measured 8.9 (Afanas'ev and Stesmans, 2000), and MgO's barriers on GaN are 2.3 eV for holes and 0.1 for electrons, against a measured 1.2 and 2.8 (Supardan and colleagues, 2019)."], "quench_ps": 13.8, "partly_crystallised": false, "strongest_bragg_peak_of_the_cations": 0.429, "barriers_ev": {"electrons": 1.413, "holes": 1.219}, "r2scan_gap_at_one_k_point_ev": 2.417, "largest_force_left_ev_angstrom": 0.039, "structure_from_learned_potential": {"lattice_angstrom": [[9.567, 5.524, 0.0], [-9.567, 5.524, 0.0], [0.0, 0.0, 47.558]], "sites_fractional": [["Ga", 0.0062, 0.5016, 0.5886], ["Ga", 0.1713, 0.8349, 0.5873], ["Ga", 0.0057, 0.0037, 0.5877], ["Ga", 0.1802, 0.3419, 0.5909], ["Ga", 0.3369, 0.6709, 0.5914], ["Ga", 0.3388, 0.1694, 0.5895], ["Ga", 0.508, 0.5074, 0.5895], ["Ga", 0.6727, 0.8325, 0.5909], ["Ga", 0.5004, 0.9977, 0.5903], ["Ga", 0.6726, 0.336, 0.5899], ["Ga", 0.8367, 0.6666, 0.5872], ["Ga", 0.841, 0.1665, 0.5913], ["N", 0.1705, 0.6676, 0.5759], ["N", 0.3385, 0.0029, 0.5753], ["N", 0.1729, 0.1725, 0.5761], ["N", 0.342, 0.5079, 0.5761], ["N", 0.5067, 0.8342, 0.5772], ["N", 0.5062, 0.3372, 0.5774], ["N", 0.6737, 0.6704, 0.5751], ["N", 0.8367, 0.0005, 0.5767], ["N", 0.672, 0.1675, 0.5779], ["N", 0.8383, 0.5, 0.5757], ["N", 0.0025, 0.8341, 0.5756], ["N", 0.0061, 0.3337, 0.5773], ["Ga", 0.1677, 0.6665, 0.5351], ["Ga", 0.3346, 0.0009, 0.5349], ["Ga", 0.1679, 0.1683, 0.5353], ["Ga", 0.3342, 0.5013, 0.5356], ["Ga", 0.5007, 0.833, 0.536], ["Ga", 0.5008, 0.334, 0.5357], ["Ga", 0.667, 0.6674, 0.5348], ["Ga", 0.8329, 0.9998, 0.5355], ["Ga", 0.6674, 0.1664, 0.5361], ["Ga", 0.8338, 0.4995, 0.5348], ["Ga", 0.0002, 0.8334, 0.5347], ["Ga", 0.0008, 0.3326, 0.5359], ["N", 0.0, 0.5, 0.5219], ["N", 0.1667, 0.8333, 0.5219], ["N", 0.0, 0.0, 0.5219], ["N", 0.1667, 0.3333, 0.5219], ["N", 0.3333, 0.6667, 0.5219], ["N", 0.3333, 0.1667, 0.5219], ["N", 0.5, 0.5, 0.5219], ["N", 0.6667, 0.8333, 0.5219], ["N", 0.5, 0.0, 0.5219], ["N", 0.6667, 0.3333, 0.5219], ["N", 0.8333, 0.6667, 0.5219], ["N", 0.8333, 0.1667, 0.5219], ["Ga", 0.0, 0.5, 0.4807], ["Ga", 0.1667, 0.8333, 0.4807], ["Ga", 0.0, 0.0, 0.4807], ["Ga", 0.1667, 0.3333, 0.4807], ["Ga", 0.3333, 0.6667, 0.4807], ["Ga", 0.3333, 0.1667, 0.4807], ["Ga", 0.5, 0.5, 0.4807], ["Ga", 0.6667, 0.8333, 0.4807], ["Ga", 0.5, 0.0, 0.4807], ["Ga", 0.6667, 0.3333, 0.4807], ["Ga", 0.8333, 0.6667, 0.4807], ["Ga", 0.8333, 0.1667, 0.4807], ["N", 0.1667, 0.6667, 0.4673], ["N", 0.3333, 1.0, 0.4673], ["N", 0.1667, 0.1667, 0.4673], ["N", 0.3333, 0.5, 0.4673], ["N", 0.5, 0.8333, 0.4673], ["N", 0.5, 0.3333, 0.4673], ["N", 0.6667, 0.6667, 0.4673], ["N", 0.8333, 1.0, 0.4673], ["N", 0.6667, 0.1667, 0.4673], ["N", 0.8333, 0.5, 0.4673], ["N", 0.0, 0.8333, 0.4673], ["N", 1.0, 0.3333, 0.4673], ["Ga", 0.1667, 0.6667, 0.4261], ["Ga", 0.3333, 1.0, 0.4261], ["Ga", 0.1667, 0.1667, 0.4261], ["Ga", 0.3333, 0.5, 0.4261], ["Ga", 0.5, 0.8333, 0.4261], ["Ga", 0.5, 0.3333, 0.4261], ["Ga", 0.6667, 0.6667, 0.4261], ["Ga", 0.8333, 1.0, 0.4261], ["Ga", 0.6667, 0.1667, 0.4261], ["Ga", 0.8333, 0.5, 0.4261], ["Ga", 0.0, 0.8333, 0.4261], ["Ga", 1.0, 0.3333, 0.4261], ["N", 0.0, 0.5, 0.4127], ["N", 0.1667, 0.8333, 0.4127], ["N", 0.0, 0.0, 0.4127], ["N", 0.1667, 0.3333, 0.4127], ["N", 0.3333, 0.6667, 0.4127], ["N", 0.3333, 0.1667, 0.4127], ["N", 0.5, 0.5, 0.4127], ["N", 0.6667, 0.8333, 0.4127], ["N", 0.5, 0.0, 0.4127], ["N", 0.6667, 0.3333, 0.4127], ["N", 0.8333, 0.6667, 0.4127], ["N", 0.8333, 0.1667, 0.4127], ["Ga", 0.0, 0.5, 0.3715], ["Ga", 0.1667, 0.8333, 0.3715], ["Ga", 0.0, 0.0, 0.3715], ["Ga", 0.1667, 0.3333, 0.3715], ["Ga", 0.3333, 0.6667, 0.3715], ["Ga", 0.3333, 0.1667, 0.3715], ["Ga", 0.5, 0.5, 0.3715], ["Ga", 0.6667, 0.8333, 0.3715], ["Ga", 0.5, 0.0, 0.3715], ["Ga", 0.6667, 0.3333, 0.3715], ["Ga", 0.8333, 0.6667, 0.3715], ["Ga", 0.8333, 0.1667, 0.3715], ["N", 0.1667, 0.6667, 0.3581], ["N", 0.3333, 1.0, 0.3581], ["N", 0.1667, 0.1667, 0.3581], ["N", 0.3333, 0.5, 0.3581], ["N", 0.5, 0.8333, 0.3581], ["N", 0.5, 0.3333, 0.3581], ["N", 0.6667, 0.6667, 0.3581], ["N", 0.8333, 1.0, 0.3581], ["N", 0.6667, 0.1667, 0.3581], ["N", 0.8333, 0.5, 0.3581], ["N", 0.0, 0.8333, 0.3581], ["N", 1.0, 0.3333, 0.3581], ["H", 0.3333, 1.0, 0.3366], ["H", 0.1667, 0.1667, 0.3366], ["H", 0.3333, 0.5, 0.3366], ["H", 0.5, 0.8333, 0.3366], ["H", 0.6667, 0.6667, 0.3366], ["H", 0.6667, 0.1667, 0.3366], ["H", 0.8333, 0.5, 0.3366], ["H", 0.0, 0.8333, 0.3366], ["H", 1.0, 0.3333, 0.3366], ["Ga", 0.0058, 0.501, 0.9976], ["Ga", 0.1661, 0.8338, 0.0016], ["Ga", 0.9962, 0.003, 0.0001], ["Ga", 0.1631, 0.3293, 0.0023], ["Ga", 0.3342, 0.667, 0.0013], ["Ga", 0.3308, 0.1651, 0.0017], ["Ga", 0.5024, 0.5002, 0.0014], ["Ga", 0.6662, 0.8326, 1.0], ["Ga", 0.5004, 0.0003, 0.0023], ["Ga", 0.6646, 0.3329, 0.9976], ["Ga", 0.8388, 0.6719, 0.9971], ["Ga", 0.8327, 0.1648, 0.9991], ["N", 0.1664, 0.6675, 0.0139], ["N", 0.3328, 0.9995, 0.0143], ["N", 0.1644, 0.1645, 0.0146], ["N", 0.3329, 0.4989, 0.0132], ["N", 0.5007, 0.8327, 0.0145], ["N", 0.5002, 0.3324, 0.0142], ["N", 0.6698, 0.6672, 0.0132], ["N", 0.8302, 0.9987, 0.0141], ["N", 0.6677, 0.1691, 0.0126], ["N", 0.8358, 0.501, 0.0104], ["N", 0.0018, 0.8376, 0.013], ["N", 0.9962, 0.3329, 0.0137], ["Ga", 0.166, 0.6662, 0.0547], ["Ga", 0.3332, 0.9998, 0.0552], ["Ga", 0.1661, 0.1659, 0.0551], ["Ga", 0.3336, 0.5, 0.0547], ["Ga", 0.5006, 0.8331, 0.055], ["Ga", 0.5008, 0.3332, 0.0547], ["Ga", 0.668, 0.6673, 0.0542], ["Ga", 0.8329, 1.0, 0.0546], ["Ga", 0.6677, 0.168, 0.0541], ["Ga", 0.8339, 0.5003, 0.0529], ["Ga", 0.9997, 0.8338, 0.0543], ["Ga", 0.9986, 0.3335, 0.0544], ["N", 0.0, 0.5, 0.0681], ["N", 0.1667, 0.8333, 0.0681], ["N", 0.0, 0.0, 0.0681], ["N", 0.1667, 0.3333, 0.0681], ["N", 0.3333, 0.6667, 0.0681], ["N", 0.3333, 0.1667, 0.0681], ["N", 0.5, 0.5, 0.0681], ["N", 0.6667, 0.8333, 0.0681], ["N", 0.5, 0.0, 0.0681], ["N", 0.6667, 0.3333, 0.0681], ["N", 0.8333, 0.6667, 0.0681], ["N", 0.8333, 0.1667, 0.0681], ["Ga", 0.0, 0.5, 0.1092], ["Ga", 0.1667, 0.8333, 0.1092], ["Ga", 0.0, 0.0, 0.1092], ["Ga", 0.1667, 0.3333, 0.1092], ["Ga", 0.3333, 0.6667, 0.1092], ["Ga", 0.3333, 0.1667, 0.1092], ["Ga", 0.5, 0.5, 0.1092], ["Ga", 0.6667, 0.8333, 0.1092], ["Ga", 0.5, 0.0, 0.1092], ["Ga", 0.6667, 0.3333, 0.1092], ["Ga", 0.8333, 0.6667, 0.1092], ["Ga", 0.8333, 0.1667, 0.1092], ["N", 0.1667, 0.6667, 0.1227], ["N", 0.3333, 1.0, 0.1227], ["N", 0.1667, 0.1667, 0.1227], ["N", 0.3333, 0.5, 0.1227], ["N", 0.5, 0.8333, 0.1227], ["N", 0.5, 0.3333, 0.1227], ["N", 0.6667, 0.6667, 0.1227], ["N", 0.8333, 1.0, 0.1227], ["N", 0.6667, 0.1667, 0.1227], ["N", 0.8333, 0.5, 0.1227], ["N", 0.0, 0.8333, 0.1227], ["N", 1.0, 0.3333, 0.1227], ["Ga", 0.1667, 0.6667, 0.1638], ["Ga", 0.3333, 1.0, 0.1638], ["Ga", 0.1667, 0.1667, 0.1638], ["Ga", 0.3333, 0.5, 0.1638], ["Ga", 0.5, 0.8333, 0.1638], ["Ga", 0.5, 0.3333, 0.1638], ["Ga", 0.6667, 0.6667, 0.1638], ["Ga", 0.8333, 1.0, 0.1638], ["Ga", 0.6667, 0.1667, 0.1638], ["Ga", 0.8333, 0.5, 0.1638], ["Ga", 0.0, 0.8333, 0.1638], ["Ga", 1.0, 0.3333, 0.1638], ["N", 0.0, 0.5, 0.1773], ["N", 0.1667, 0.8333, 0.1773], ["N", 0.0, 0.0, 0.1773], ["N", 0.1667, 0.3333, 0.1773], ["N", 0.3333, 0.6667, 0.1773], ["N", 0.3333, 0.1667, 0.1773], ["N", 0.5, 0.5, 0.1773], ["N", 0.6667, 0.8333, 0.1773], ["N", 0.5, 0.0, 0.1773], ["N", 0.6667, 0.3333, 0.1773], ["N", 0.8333, 0.6667, 0.1773], ["N", 0.8333, 0.1667, 0.1773], ["Ga", 0.0, 0.5, 0.2184], ["Ga", 0.1667, 0.8333, 0.2184], ["Ga", 0.0, 0.0, 0.2184], ["Ga", 0.1667, 0.3333, 0.2184], ["Ga", 0.3333, 0.6667, 0.2184], ["Ga", 0.3333, 0.1667, 0.2184], ["Ga", 0.5, 0.5, 0.2184], ["Ga", 0.6667, 0.8333, 0.2184], ["Ga", 0.5, 0.0, 0.2184], ["Ga", 0.6667, 0.3333, 0.2184], ["Ga", 0.8333, 0.6667, 0.2184], ["Ga", 0.8333, 0.1667, 0.2184], ["N", 0.1667, 0.6667, 0.2319], ["N", 0.3333, 1.0, 0.2319], ["N", 0.1667, 0.1667, 0.2319], ["N", 0.3333, 0.5, 0.2319], ["N", 0.5, 0.8333, 0.2319], ["N", 0.5, 0.3333, 0.2319], ["N", 0.6667, 0.6667, 0.2319], ["N", 0.8333, 1.0, 0.2319], ["N", 0.6667, 0.1667, 0.2319], ["N", 0.8333, 0.5, 0.2319], ["N", 0.0, 0.8333, 0.2319], ["N", 1.0, 0.3333, 0.2319], ["H", 0.3333, 1.0, 0.2534], ["H", 0.1667, 0.1667, 0.2534], ["H", 0.3333, 0.5, 0.2534], ["H", 0.5, 0.8333, 0.2534], ["H", 0.6667, 0.6667, 0.2534], ["H", 0.6667, 0.1667, 0.2534], ["H", 0.8333, 0.5, 0.2534], ["H", 0.0, 0.8333, 0.2534], ["H", 1.0, 0.3333, 0.2534], ["O", 0.667, 0.7991, 0.8065], ["Sm", 0.0387, 0.3427, 0.6555], ["Sm", 0.0717, 0.9228, 0.9325], ["Sm", 0.2322, 0.2994, 0.8268], ["Sm", 0.3753, 0.5638, 0.6566], ["O", 0.4913, 0.9943, 0.6286], ["O", 0.9259, 0.9249, 0.7775], ["O", 0.4372, 0.3379, 0.9144], ["O", 0.9643, 0.5151, 0.7266], ["O", 0.507, 0.3496, 0.749], ["O", 0.5328, 0.5475, 0.6272], ["Ge", 0.5544, 0.9244, 0.6994], ["O", 0.1858, 0.8437, 0.9608], ["O", 0.0141, 0.5424, 0.807], ["Sm", 0.5511, 0.3385, 0.7946], ["Ge", 0.0538, 0.4096, 0.8018], ["Ge", 0.3099, 0.8777, 0.8831], ["O", 0.235, 0.499, 0.8066], ["O", 0.7005, 0.3469, 0.6299], ["Sm", 0.5998, 0.5503, 0.72], ["O", 0.1365, 0.8402, 0.8146], ["O", 0.8607, 0.7136, 0.9596], ["O", 0.1917, 0.4851, 0.6855], ["O", 0.7458, 0.3509, 0.7782], ["O", 0.0629, 0.1775, 0.6776], ["Ge", 0.6914, 0.6714, 0.6479], ["O", 0.4909, 0.0398, 0.6851], ["O", 0.1302, 0.3101, 0.9642], ["O", 0.1809, 0.922, 0.8912], ["O", 0.8498, 0.1544, 0.6307], ["O", 0.0854, 0.7914, 0.754], ["Sm", 0.2358, 0.7143, 0.8187], ["O", 0.4457, 0.7675, 0.6828], ["Ge", 0.8008, 0.2403, 0.7627], ["O", 0.3825, 0.8564, 0.9154], ["O", 0.8466, 0.3223, 0.6756], ["O", 0.5741, 0.5959, 0.6774], ["O", 0.8826, 0.9609, 0.8586], ["O", 0.3379, 0.0105, 0.7542], ["O", 0.5276, 0.9521, 0.734], ["Ge", 0.1302, 0.4418, 0.9411], ["O", 0.4833, 0.9753, 0.9633], ["Sm", 0.6641, 0.1481, 0.6527], ["Ge", 0.5351, 0.0404, 0.833], ["Ge", 0.1179, 0.1428, 0.7096], ["O", 0.7159, 0.0114, 0.683], ["O", 0.2937, 0.2467, 0.7821], ["O", 0.8244, 0.1368, 0.9607], ["O", 0.8903, 0.568, 0.6776], ["Sm", 0.6436, 0.9717, 0.9336], ["O", 0.628, 0.3161, 0.9589], ["O", 0.2264, 0.7299, 0.8628], ["Sm", 0.6805, 0.6744, 0.9363], ["Sm", 0.8539, 0.0316, 0.817], ["O", 0.8367, 0.7805, 0.6714], ["O", 0.22, 0.7878, 0.707], ["O", 0.8266, 0.6772, 0.7342], ["Ge", 0.1752, 0.007, 0.6396], ["O", 0.2802, 0.4754, 0.9209], ["O", 0.101, 0.0663, 0.8235], ["O", 0.6374, 0.8032, 0.9027], ["O", 0.332, 0.6792, 0.9622], ["Ge", 0.9828, 0.1602, 0.9398], ["Sm", 0.0038, 0.7827, 0.7021], ["Ge", 0.2573, 0.8342, 0.7426], ["Sm", 0.9208, 0.5791, 0.7691], ["O", 0.2951, 0.7139, 0.7598], ["O", 0.7071, 0.8242, 0.6296], ["O", 0.209, 0.3852, 0.6283], ["O", 0.1705, 0.8526, 0.6258], ["O", 0.8496, 0.0446, 0.9138], ["O", 0.1754, 0.9585, 0.6739], ["O", 0.6513, 0.8206, 0.9612], ["Sm", 0.0327, 0.8745, 0.8508], ["O", 0.2659, 0.3229, 0.8697], ["O", 0.6518, 0.3834, 0.703], ["O", 0.3002, 0.1973, 0.7165], ["O", 0.8238, 0.7007, 0.8406], ["O", 0.7528, 0.6268, 0.7845], ["O", 0.0096, 0.259, 0.8202], ["Ge", 0.4761, 0.3182, 0.9493], ["O", 0.4477, 0.8876, 0.811], ["O", 0.3273, 0.6912, 0.6295], ["O", 0.5168, 0.4892, 0.9623], ["O", 0.1317, 0.1562, 0.9186], ["Ge", 0.7988, 0.7782, 0.7607], ["O", 0.4913, 0.1576, 0.8179], ["Sm", 0.4999, 0.1644, 0.7235], ["O", 0.8863, 0.8094, 0.9053], ["Ge", 0.8221, 0.4081, 0.7043], ["O", 0.136, 0.2678, 0.7359], ["O", 0.3292, 0.1723, 0.9631], ["O", 0.464, 0.0072, 0.8678], ["Ge", 0.3291, 0.8261, 0.9506], ["O", 0.6448, 0.7574, 0.7462], ["Ge", 0.3237, 0.3159, 0.747], ["Sm", 0.181, 0.5016, 0.7295], ["O", 0.9921, 0.0222, 0.9613], ["O", 0.7054, 0.081, 0.8358], ["O", 0.7455, 0.2389, 0.7279], ["Ge", 0.269, 0.3201, 0.9055], ["O", 0.0244, 0.0052, 0.6268], ["O", 0.3241, 0.1556, 0.6281], ["O", 0.9896, 0.36, 0.7662], ["O", 0.7481, 0.0765, 0.7765], ["Ge", 0.8102, 0.9034, 0.8909], ["Sm", 0.5483, 0.8554, 0.7735], ["Ge", 0.8492, 0.501, 0.6435], ["O", 0.9939, 0.5012, 0.6282], ["Ge", 0.6862, 0.6574, 0.8183], ["O", 0.8109, 0.6269, 0.6269], ["Sm", 0.872, 0.984, 0.6612], ["Sm", 0.1543, 0.9914, 0.7844], ["O", 0.5345, 0.4928, 0.8203], ["Sm", 0.3194, 0.8483, 0.6589], ["O", 0.0004, 0.3098, 0.9203], ["O", 0.3804, 0.4907, 0.7363], ["O", 0.9984, 0.971, 0.7161], ["O", 0.0534, 0.5223, 0.9596]]}, "structure_after_r2scan": {"lattice_angstrom": [[9.567, 5.524, 0.0], [-9.567, 5.524, 0.0], [0.0, 0.0, 47.558]], "sites_fractional": [["Ga", 0.0033, 0.5003, 0.588], ["Ga", 0.1678, 0.832, 0.587], ["Ga", 0.0022, 0.0004, 0.5884], ["Ga", 0.1761, 0.3368, 0.5898], ["Ga", 0.3348, 0.6666, 0.5907], ["Ga", 0.3345, 0.1651, 0.59], ["Ga", 0.5047, 0.5037, 0.5883], ["Ga", 0.6696, 0.8291, 0.5914], ["Ga", 0.4945, 0.992, 0.5901], ["Ga", 0.6693, 0.3345, 0.5895], ["Ga", 0.8341, 0.6653, 0.587], ["Ga", 0.8348, 0.1616, 0.5911], ["N", 0.1686, 0.6656, 0.5756], ["N", 0.3347, 1.0, 0.5752], ["N", 0.1694, 0.1674, 0.576], ["N", 0.3384, 0.5037, 0.5755], ["N", 0.5047, 0.8309, 0.577], ["N", 0.5018, 0.3324, 0.5771], ["N", 0.6714, 0.6686, 0.5748], ["N", 0.8337, 0.9971, 0.5768], ["N", 0.667, 0.1645, 0.578], ["N", 0.8351, 0.4985, 0.5754], ["N", 0.9996, 0.8322, 0.5754], ["N", 0.0017, 0.3307, 0.5773], ["Ga", 0.1676, 0.6665, 0.5349], ["Ga", 0.3342, 0.0007, 0.5349], ["Ga", 0.1674, 0.1673, 0.5353], ["Ga", 0.3338, 0.501, 0.5352], ["Ga", 0.5008, 0.8327, 0.536], ["Ga", 0.4999, 0.333, 0.5356], ["Ga", 0.667, 0.6677, 0.5347], ["Ga", 0.8327, 0.9992, 0.5357], ["Ga", 0.6666, 0.1659, 0.5362], ["Ga", 0.8334, 0.4996, 0.5347], ["Ga", 0.9998, 0.8335, 0.5347], ["Ga", 0.0002, 0.3322, 0.5358], ["N", 0.0, 0.5, 0.5219], ["N", 0.1667, 0.8333, 0.5219], ["N", 0.0, 0.0, 0.5219], ["N", 0.1667, 0.3333, 0.5219], ["N", 0.3333, 0.6667, 0.5219], ["N", 0.3333, 0.1667, 0.5219], ["N", 0.5, 0.5, 0.5219], ["N", 0.6667, 0.8333, 0.5219], ["N", 0.5, 0.0, 0.5219], ["N", 0.6667, 0.3333, 0.5219], ["N", 0.8333, 0.6667, 0.5219], ["N", 0.8333, 0.1667, 0.5219], ["Ga", 0.0, 0.5, 0.4807], ["Ga", 0.1667, 0.8333, 0.4807], ["Ga", 0.0, 0.0, 0.4807], ["Ga", 0.1667, 0.3333, 0.4807], ["Ga", 0.3333, 0.6667, 0.4807], ["Ga", 0.3333, 0.1667, 0.4807], ["Ga", 0.5, 0.5, 0.4807], ["Ga", 0.6667, 0.8333, 0.4807], ["Ga", 0.5, 0.0, 0.4807], ["Ga", 0.6667, 0.3333, 0.4807], ["Ga", 0.8333, 0.6667, 0.4807], ["Ga", 0.8333, 0.1667, 0.4807], ["N", 0.1667, 0.6667, 0.4673], ["N", 0.3333, 1.0, 0.4673], ["N", 0.1667, 0.1667, 0.4673], ["N", 0.3333, 0.5, 0.4673], ["N", 0.5, 0.8333, 0.4673], ["N", 0.5, 0.3333, 0.4673], ["N", 0.6667, 0.6667, 0.4673], ["N", 0.8333, 1.0, 0.4673], ["N", 0.6667, 0.1667, 0.4673], ["N", 0.8333, 0.5, 0.4673], ["N", 0.0, 0.8333, 0.4673], ["N", 1.0, 0.3333, 0.4673], ["Ga", 0.1667, 0.6667, 0.4261], ["Ga", 0.3333, 1.0, 0.4261], ["Ga", 0.1667, 0.1667, 0.4261], ["Ga", 0.3333, 0.5, 0.4261], ["Ga", 0.5, 0.8333, 0.4261], ["Ga", 0.5, 0.3333, 0.4261], ["Ga", 0.6667, 0.6667, 0.4261], ["Ga", 0.8333, 1.0, 0.4261], ["Ga", 0.6667, 0.1667, 0.4261], ["Ga", 0.8333, 0.5, 0.4261], ["Ga", 0.0, 0.8333, 0.4261], ["Ga", 1.0, 0.3333, 0.4261], ["N", 0.0, 0.5, 0.4127], ["N", 0.1667, 0.8333, 0.4127], ["N", 0.0, 0.0, 0.4127], ["N", 0.1667, 0.3333, 0.4127], ["N", 0.3333, 0.6667, 0.4127], ["N", 0.3333, 0.1667, 0.4127], ["N", 0.5, 0.5, 0.4127], ["N", 0.6667, 0.8333, 0.4127], ["N", 0.5, 0.0, 0.4127], ["N", 0.6667, 0.3333, 0.4127], ["N", 0.8333, 0.6667, 0.4127], ["N", 0.8333, 0.1667, 0.4127], ["Ga", 0.0, 0.5, 0.3715], ["Ga", 0.1667, 0.8333, 0.3715], ["Ga", 0.0, 0.0, 0.3715], ["Ga", 0.1667, 0.3333, 0.3715], ["Ga", 0.3333, 0.6667, 0.3715], ["Ga", 0.3333, 0.1667, 0.3715], ["Ga", 0.5, 0.5, 0.3715], ["Ga", 0.6667, 0.8333, 0.3715], ["Ga", 0.5, 0.0, 0.3715], ["Ga", 0.6667, 0.3333, 0.3715], ["Ga", 0.8333, 0.6667, 0.3715], ["Ga", 0.8333, 0.1667, 0.3715], ["N", 0.1667, 0.6667, 0.3581], ["N", 0.3333, 1.0, 0.3581], ["N", 0.1667, 0.1667, 0.3581], ["N", 0.3333, 0.5, 0.3581], ["N", 0.5, 0.8333, 0.3581], ["N", 0.5, 0.3333, 0.3581], ["N", 0.6667, 0.6667, 0.3581], ["N", 0.8333, 1.0, 0.3581], ["N", 0.6667, 0.1667, 0.3581], ["N", 0.8333, 0.5, 0.3581], ["N", 0.0, 0.8333, 0.3581], ["N", 1.0, 0.3333, 0.3581], ["H", 0.3333, 1.0, 0.3366], ["H", 0.1667, 0.1667, 0.3366], ["H", 0.3333, 0.5, 0.3366], ["H", 0.5, 0.8333, 0.3366], ["H", 0.6667, 0.6667, 0.3366], ["H", 0.6667, 0.1667, 0.3366], ["H", 0.8333, 0.5, 0.3366], ["H", 0.0, 0.8333, 0.3366], ["H", 1.0, 0.3333, 0.3366], ["Ga", 0.0034, 0.5022, 0.9981], ["Ga", 0.1643, 0.8335, 0.0026], ["Ga", 0.9947, 0.0052, 0.0013], ["Ga", 0.1618, 0.3311, 0.0029], ["Ga", 0.3325, 0.6671, 0.0022], ["Ga", 0.329, 0.1652, 0.0023], ["Ga", 0.4996, 0.5, 0.0024], ["Ga", 0.6639, 0.8336, 0.9992], ["Ga", 0.4979, 0.0004, 0.0022], ["Ga", 0.6628, 0.3335, 0.9979], ["Ga", 0.8352, 0.6726, 0.9973], ["Ga", 0.831, 0.1659, 0.9992], ["N", 0.1646, 0.6672, 0.0145], ["N", 0.3313, 0.9998, 0.0148], ["N", 0.164, 0.1667, 0.0151], ["N", 0.3313, 0.4996, 0.0139], ["N", 0.4995, 0.8338, 0.0145], ["N", 0.4989, 0.3323, 0.0146], ["N", 0.6675, 0.6687, 0.0132], ["N", 0.827, 0.9992, 0.0143], ["N", 0.6655, 0.1692, 0.0126], ["N", 0.8335, 0.5021, 0.0106], ["N", 0.9996, 0.838, 0.0132], ["N", 0.9943, 0.3339, 0.014], ["Ga", 0.1657, 0.666, 0.055], ["Ga", 0.3332, 1.0, 0.0554], ["Ga", 0.1662, 0.1664, 0.0554], ["Ga", 0.3332, 0.5, 0.0551], ["Ga", 0.5008, 0.8335, 0.055], ["Ga", 0.5007, 0.3331, 0.055], ["Ga", 0.6679, 0.6679, 0.0542], ["Ga", 0.8319, 0.9998, 0.0547], ["Ga", 0.6674, 0.1679, 0.0541], ["Ga", 0.8335, 0.5005, 0.053], ["Ga", 0.9992, 0.8337, 0.0544], ["Ga", 0.9982, 0.3335, 0.0546], ["N", 0.0, 0.5, 0.0681], ["N", 0.1667, 0.8333, 0.0681], ["N", 0.0, 0.0, 0.0681], ["N", 0.1667, 0.3333, 0.0681], ["N", 0.3333, 0.6667, 0.0681], ["N", 0.3333, 0.1667, 0.0681], ["N", 0.5, 0.5, 0.0681], ["N", 0.6667, 0.8333, 0.0681], ["N", 0.5, 0.0, 0.0681], ["N", 0.6667, 0.3333, 0.0681], ["N", 0.8333, 0.6667, 0.0681], ["N", 0.8333, 0.1667, 0.0681], ["Ga", 0.0, 0.5, 0.1092], ["Ga", 0.1667, 0.8333, 0.1092], ["Ga", 0.0, 0.0, 0.1092], ["Ga", 0.1667, 0.3333, 0.1092], ["Ga", 0.3333, 0.6667, 0.1092], ["Ga", 0.3333, 0.1667, 0.1092], ["Ga", 0.5, 0.5, 0.1092], ["Ga", 0.6667, 0.8333, 0.1092], ["Ga", 0.5, 0.0, 0.1092], ["Ga", 0.6667, 0.3333, 0.1092], ["Ga", 0.8333, 0.6667, 0.1092], ["Ga", 0.8333, 0.1667, 0.1092], ["N", 0.1667, 0.6667, 0.1227], ["N", 0.3333, 1.0, 0.1227], ["N", 0.1667, 0.1667, 0.1227], ["N", 0.3333, 0.5, 0.1227], ["N", 0.5, 0.8333, 0.1227], ["N", 0.5, 0.3333, 0.1227], ["N", 0.6667, 0.6667, 0.1227], ["N", 0.8333, 1.0, 0.1227], ["N", 0.6667, 0.1667, 0.1227], ["N", 0.8333, 0.5, 0.1227], ["N", 0.0, 0.8333, 0.1227], ["N", 1.0, 0.3333, 0.1227], ["Ga", 0.1667, 0.6667, 0.1638], ["Ga", 0.3333, 1.0, 0.1638], ["Ga", 0.1667, 0.1667, 0.1638], ["Ga", 0.3333, 0.5, 0.1638], ["Ga", 0.5, 0.8333, 0.1638], ["Ga", 0.5, 0.3333, 0.1638], ["Ga", 0.6667, 0.6667, 0.1638], ["Ga", 0.8333, 1.0, 0.1638], ["Ga", 0.6667, 0.1667, 0.1638], ["Ga", 0.8333, 0.5, 0.1638], ["Ga", 0.0, 0.8333, 0.1638], ["Ga", 1.0, 0.3333, 0.1638], ["N", 0.0, 0.5, 0.1773], ["N", 0.1667, 0.8333, 0.1773], ["N", 0.0, 0.0, 0.1773], ["N", 0.1667, 0.3333, 0.1773], ["N", 0.3333, 0.6667, 0.1773], ["N", 0.3333, 0.1667, 0.1773], ["N", 0.5, 0.5, 0.1773], ["N", 0.6667, 0.8333, 0.1773], ["N", 0.5, 0.0, 0.1773], ["N", 0.6667, 0.3333, 0.1773], ["N", 0.8333, 0.6667, 0.1773], ["N", 0.8333, 0.1667, 0.1773], ["Ga", 0.0, 0.5, 0.2184], ["Ga", 0.1667, 0.8333, 0.2184], ["Ga", 0.0, 0.0, 0.2184], ["Ga", 0.1667, 0.3333, 0.2184], ["Ga", 0.3333, 0.6667, 0.2184], ["Ga", 0.3333, 0.1667, 0.2184], ["Ga", 0.5, 0.5, 0.2184], ["Ga", 0.6667, 0.8333, 0.2184], ["Ga", 0.5, 0.0, 0.2184], ["Ga", 0.6667, 0.3333, 0.2184], ["Ga", 0.8333, 0.6667, 0.2184], ["Ga", 0.8333, 0.1667, 0.2184], ["N", 0.1667, 0.6667, 0.2319], ["N", 0.3333, 1.0, 0.2319], ["N", 0.1667, 0.1667, 0.2319], ["N", 0.3333, 0.5, 0.2319], ["N", 0.5, 0.8333, 0.2319], ["N", 0.5, 0.3333, 0.2319], ["N", 0.6667, 0.6667, 0.2319], ["N", 0.8333, 1.0, 0.2319], ["N", 0.6667, 0.1667, 0.2319], ["N", 0.8333, 0.5, 0.2319], ["N", 0.0, 0.8333, 0.2319], ["N", 1.0, 0.3333, 0.2319], ["H", 0.3333, 1.0, 0.2534], ["H", 0.1667, 0.1667, 0.2534], ["H", 0.3333, 0.5, 0.2534], ["H", 0.5, 0.8333, 0.2534], ["H", 0.6667, 0.6667, 0.2534], ["H", 0.6667, 0.1667, 0.2534], ["H", 0.8333, 0.5, 0.2534], ["H", 0.0, 0.8333, 0.2534], ["H", 1.0, 0.3333, 0.2534], ["O", 0.6389, 0.7889, 0.8104], ["Sm", 0.0249, 0.3339, 0.6537], ["Sm", 0.0595, 0.9177, 0.9351], ["Sm", 0.2441, 0.2959, 0.8293], ["Sm", 0.3635, 0.5384, 0.6568], ["O", 0.4745, 0.9752, 0.628], ["O", 0.9049, 0.9173, 0.7805], ["O", 0.4384, 0.3471, 0.9156], ["O", 0.9489, 0.5184, 0.7281], ["O", 0.4938, 0.347, 0.7486], ["O", 0.5307, 0.5381, 0.6256], ["Ge", 0.5409, 0.9117, 0.6997], ["O", 0.1798, 0.8385, 0.9624], ["O", 0.9949, 0.5094, 0.8128], ["Sm", 0.5438, 0.3418, 0.7951], ["Ge", 0.05, 0.3943, 0.8027], ["Ge", 0.299, 0.8922, 0.8858], ["O", 0.2313, 0.4928, 0.8073], ["O", 0.696, 0.3492, 0.6295], ["Sm", 0.593, 0.5501, 0.7202], ["O", 0.078, 0.7842, 0.8088], ["O", 0.8517, 0.7141, 0.9598], ["O", 0.1733, 0.489, 0.6843], ["O", 0.742, 0.3561, 0.7795], ["O", 0.0706, 0.1814, 0.6773], ["Ge", 0.6819, 0.6611, 0.6474], ["O", 0.4707, 0.0199, 0.685], ["O", 0.1285, 0.318, 0.965], ["O", 0.1831, 0.9483, 0.8947], ["O", 0.8337, 0.1437, 0.6302], ["O", 0.0815, 0.8016, 0.7513], ["Sm", 0.2214, 0.6989, 0.8203], ["O", 0.4439, 0.7499, 0.6843], ["Ge", 0.7955, 0.2459, 0.764], ["O", 0.3596, 0.8387, 0.9156], ["O", 0.8365, 0.312, 0.6773], ["O", 0.5628, 0.5678, 0.6756], ["O", 0.8897, 0.9657, 0.8596], ["O", 0.34, 0.0071, 0.7579], ["O", 0.5064, 0.9377, 0.734], ["Ge", 0.1271, 0.4487, 0.942], ["O", 0.475, 0.9731, 0.9634], ["Sm", 0.6466, 0.1412, 0.6525], ["Ge", 0.5217, 0.0477, 0.8367], ["Ge", 0.1041, 0.1374, 0.7103], ["O", 0.7044, 0.0075, 0.6848], ["O", 0.2833, 0.2434, 0.7818], ["O", 0.8237, 0.1439, 0.9607], ["O", 0.8861, 0.5598, 0.6773], ["Sm", 0.6412, 0.9822, 0.9318], ["O", 0.6253, 0.317, 0.9592], ["O", 0.1917, 0.759, 0.8628], ["Sm", 0.665, 0.6654, 0.9344], ["Sm", 0.8328, 0.0254, 0.8192], ["O", 0.8143, 0.7598, 0.6739], ["O", 0.2184, 0.7655, 0.7098], ["O", 0.8161, 0.6772, 0.7388], ["Ge", 0.1682, 0.997, 0.6402], ["O", 0.28, 0.4864, 0.9226], ["O", 0.1229, 0.0515, 0.8276], ["O", 0.6351, 0.8108, 0.9011], ["O", 0.3264, 0.6756, 0.9633], ["Ge", 0.9843, 0.1673, 0.9406], ["Sm", 0.9926, 0.768, 0.7042], ["Ge", 0.2546, 0.8346, 0.7442], ["Sm", 0.9257, 0.5968, 0.776], ["O", 0.2759, 0.713, 0.7652], ["O", 0.7002, 0.8166, 0.63], ["O", 0.203, 0.3669, 0.6271], ["O", 0.1587, 0.8424, 0.6253], ["O", 0.8572, 0.0421, 0.9151], ["O", 0.163, 0.9426, 0.6744], ["O", 0.6458, 0.8232, 0.9605], ["Sm", 0.022, 0.849, 0.8525], ["O", 0.2668, 0.3439, 0.8725], ["O", 0.6449, 0.3779, 0.7032], ["O", 0.2814, 0.1807, 0.7184], ["O", 0.7892, 0.687, 0.8456], ["O", 0.7291, 0.6193, 0.7889], ["O", 0.0146, 0.2426, 0.8194], ["Ge", 0.4717, 0.3172, 0.9502], ["O", 0.4306, 0.8938, 0.8158], ["O", 0.3209, 0.6732, 0.6286], ["O", 0.5064, 0.4845, 0.9637], ["O", 0.1348, 0.1676, 0.921], ["Ge", 0.7755, 0.7686, 0.7645], ["O", 0.474, 0.1627, 0.8224], ["Sm", 0.4898, 0.1579, 0.7235], ["O", 0.8784, 0.7992, 0.9044], ["Ge", 0.8143, 0.4019, 0.7053], ["O", 0.1224, 0.2604, 0.7366], ["O", 0.3265, 0.1694, 0.9637], ["O", 0.4625, 0.0122, 0.8725], ["Ge", 0.3217, 0.821, 0.9514], ["O", 0.6264, 0.753, 0.7492], ["Ge", 0.3101, 0.3115, 0.7469], ["Sm", 0.1704, 0.5125, 0.7291], ["O", 0.9899, 0.0312, 0.9632], ["O", 0.6926, 0.0885, 0.8387], ["O", 0.7405, 0.2362, 0.7291], ["Ge", 0.2689, 0.3302, 0.9078], ["O", 0.0186, 0.9986, 0.6275], ["O", 0.3191, 0.1447, 0.6287], ["O", 0.9839, 0.3572, 0.7671], ["O", 0.731, 0.0806, 0.7783], ["Ge", 0.8113, 0.9029, 0.8911], ["Sm", 0.5304, 0.8585, 0.7762], ["Ge", 0.8448, 0.5021, 0.6429], ["O", 0.9893, 0.5029, 0.6274], ["Ge", 0.6568, 0.6477, 0.8224], ["O", 0.8125, 0.6313, 0.6268], ["Sm", 0.8665, 0.9745, 0.6647], ["Sm", 0.1422, 0.9892, 0.7845], ["O", 0.5048, 0.483, 0.8234], ["Sm", 0.3003, 0.8205, 0.6592], ["O", 0.9991, 0.3159, 0.9209], ["O", 0.3662, 0.4851, 0.7354], ["O", 0.9728, 0.9658, 0.7132], ["O", 0.0462, 0.5263, 0.96]]}, "definitions": "The barrier for holes is the channel's valence edge less the insulator's, and that for electrons is the insulator's conduction edge less the channel's. By our own rule, the glass's valence edge passes over one filled level for every 20 anions, which in oxides usually puts it 0.2 to 0.7 eV under the highest, and with nitrogen can put it further. Its conduction edge passes over up to as many empty levels that are spread over fewer than ten atoms.", "run_times": ["r²SCAN and HSE06 on the channel's crystal in our DFT code (4 atoms): 11 s on 16 vCPUs (Intel Xeon).", "melt, quench and vibrations of the glass with PET-MAD, 6 runs (99 atoms): 1,603 to 1,769 s each on 4 vCPUs (AMD EPYC).", "r²SCAN relaxation of the glass in our DFT code, 6 runs (99 atoms): 178 to 341 s each on 16 vCPUs (AMD EPYC, Intel Xeon).", "levels of the glass in our DFT code, once with HSE06 and twice with dielectric-dependent PBE0, 6 runs (99 atoms): 287 to 642 s each on 16 vCPUs (AMD EPYC, Intel Xeon).", "melt and quench of the insulator on the channel with PET-MAD, 10 runs (287 atoms): 807 to 1,542 s each on 16 vCPUs (AMD EPYC, Intel Xeon).", "r²SCAN relaxation of the stack in our DFT code, 10 runs (377 atoms): 390 to 853 s each on 16 vCPUs (AMD EPYC, Intel Xeon)."]}